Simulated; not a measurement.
{"formula": "SrRhGe3", "space_group": "I4mm", "property": "surface energy and work function", "of": {"face": "(1 0 0)", "termination": "SrRhGe3, with SrRhGe3 at 2.23 Å beneath it as cut"}, "method": {"name": "r²SCAN on a slab", "program": "dft", "known_error": "In our r²SCAN tests, work functions were 0.2 eV too low on average and up to 0.7 (37 faces of 16 crystals), and five elements' mean surface energies within 21% of measurement; compounds' are untested."}, "notes": ["The surface stress is rough: in our test on one face of a metal, it went from 0.8 to 1.9 N/m with the mesh and the thickness.", "The cut breaks 17.7 Sr–Ge (3.28 to 3.40 Å), 8.9 Sr–Rh (3.49 Å), 4.4 Ge–Ge (2.73 Å) and 4.4 Rh–Ge (2.46 Å) bonds per nm², for the two new faces together.", "The slab is bare and stoichiometric. A learned potential (PET-OMat) chose its cut and starting positions, from which r²SCAN relaxed it. A reconstruction may have been missed, and no other thickness was tried."], "values": {"surface_energy_J_per_m2": 0.89, "work_function_eV": 3.79, "tensile_surface_stress_averaged_over_directions_N_per_m": 1.3, "outer_atoms_move_out_from_slab_middle_A": {"Ge": {"least": -0.13, "greatest": 0.0}, "Rh": -0.14, "Sr": -0.07}}, "structure": {"cell": {"a": 4.454, "c": 10.135}, "sites": [["Sr", "2a", 0, 0, 0], ["Rh", "2a", 0, 0, 0.351], ["Ge", "2a", 0, 0, 0.5904], ["Ge", "4b", 0, 0.5, 0.2468]], "relaxed_in": "r²SCAN", "starting_structure": "a calculated one from the Open Quantum Materials Database", "slab": {"atoms": 30, "thickness_A": 13.4, "surface_cell": {"a": 4.45, "b": 10.13, "gamma": 90.0}}}, "ground_state": {"method": "r²SCAN", "program": "dft", "energy_above_hull_meV_per_atom": 0, "magnetic_order": "none"}, "run_times": {"this_property": ["The learned potential PET-OMat, first guess at the structure, which DFT may not use (5 atoms): 9 s on 4 vCPUs (AMD EPYC).", "The learned potential PET-OMat, screening and relaxations of candidate slabs, 3 runs (at most 112 atoms): from 28 s (1 face) to 2.5 min (12 faces) on 16 vCPUs (Intel Xeon), summing to 3.5 min.", "r²SCAN relaxation in a fixed cell, 5 runs (cell with vacuum): from 14 s (15 atoms, 81 k-points, 4 steps) to 3.2 min (40 atoms, 35 k-points, 5 steps) on 16 vCPUs (AMD EPYC), summing to 6.5 min.", "r²SCAN single point, 6 runs: from 26 s (10 atoms, 1,053 k-points) to 3.6 min (40 atoms, 70 k-points, cell with vacuum) on 16 vCPUs (AMD EPYC), summing to 8.9 min.", "r²SCAN single point, 4 runs: from 24 s (5 atoms, 13×13×13 k-mesh) to 85 s (5 atoms, 2,704 k-points) on 4 vCPUs (AMD EPYC), summing to 4.1 min.", "Together these used 5.3 vCPU-hours.", "These runs were for 5 cuts of its faces together."]}}